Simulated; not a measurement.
{"formula": "FeTiO3", "space_group": "Cmcm", "property": "orbital make-up of the electronic states", "method": {"name": "r²SCAN+U (U = 2.5 eV on Fe and 1.4 eV on Ti), with Löwdin's projections of the states", "program": "our DFT code", "known_error": "In our tests on eleven compounds of Cr to Ni, VASP's U, which acts on other orbitals than our DFT code's, gave the d states 1 to 9 points more of the valence edge, in one made the lowest empty state another band's, and moved the d states' centre up by up to 0.4 eV and the anion's p down by up to 0.6 in the five where those were compared, while another choice of orbitals often changes a share by 10 to 60% of itself."}, "notes": ["Our DFT code projects the states on free atoms' orbitals, made orthogonal by Löwdin's method, and our own script averages over energy, so counts and shares are approximate.", "A shell's centre is the mean energy of the middle 80% of its filled states, over all its element's atoms, and its marks are the means around their 10% and 90% points. Its count includes its share of the bonds, so a formally empty shell has one too.", "What a shell has below the lowest energy that is counted, as in the 2s bands of N, O and F, is left out, so its count can be short.", "Energies are from the valence-band top, and states are counted down to −12 eV. A shell may have gaps between its marks, so its centre is a mean and needn't be a level. Weight in a distant band can pull a mark far out, and the centre too.", "The U lowers the filled states of the shell that it acts on and raises the empty ones, so these figures depend on its size.", "The shares of the highest filled and the lowest empty state are means over any states that are degenerate with them. Those within 0.3 eV can differ, since a flatter band nearby can outweigh that state.", "The rest of the states lies in shells that aren't named, such as most elements' outer s, or in no orbital, as between the atoms. Most metals' empty p shells aren't projected on, so their neighbours' counts and shares take in part of that weight.", "The remaining notes are on the crystal's structure and ground state.", "In our tests on oxides, the gap in r²SCAN with a U missed measured ones by 0.5 eV on average, and was about as often too wide as too narrow.", "r²SCAN+U can choose the wrong magnetic order, or give one to a crystal that really has none."], "caution": "The crystal's structure or ground state is in some doubt; see the notes after the results.", "values": {"filled_shells": {"Fe 3d": {"electrons_per_atom": 6.2, "centre_eV": -3.41, "lower_mark_eV": -6.1, "upper_mark_eV": -0.4}, "Ti 3d": {"electrons_per_atom": 2.0, "centre_eV": -4.63, "lower_mark_eV": -6.2, "upper_mark_eV": -2.5}, "O 2p": {"electrons_per_atom": 5.0, "centre_eV": -4.14, "lower_mark_eV": -6.1, "upper_mark_eV": -2.2}}, "shares_within_0.3_eV_of_the_valence_band_top_percent": {"Fe 3d": 92, "O 2p": 7, "Ti 3d": 1, "the rest": 1}, "shares_within_0.3_eV_of_the_conduction_band_bottom_percent": {"Ti 3d": 82, "O 2p": 9, "Fe 3d": 4, "the rest": 5}, "shares_of_the_highest_filled_state_percent": {"Fe 3d": 93, "O 2p": 6, "Ti 3d": 1}, "shares_of_the_lowest_empty_state_percent": {"Ti 3d": 75, "Fe 3d": 8, "O 2p": 6, "the rest": 11}}, "structure": {"cell": {"a": 5.336, "b": 10.399, "c": 5.336}, "sites": [["Fe", "4c", 0, 0.0873, 0.25], ["Ti", "4c", 0, 0.4349, 0.25], ["O", "4c", 0, 0.2695, 0.25], ["O", "8e", 0.2626, 0, 0]], "relaxed_in": "r²SCAN+U (U = 2.5 eV on Fe and 1.4 eV on Ti)", "starting_structure": "a calculated one from the Alexandria database"}, "ground_state": {"method": "r²SCAN+U", "program": "our DFT code", "energy_above_hull_meV_per_atom": 76, "magnetic_order": "antiferromagnetic"}, "notes_on_the_results": {"notes": ["The remaining notes are on the crystal's structure and ground state.", "The crystal lies 76 meV per atom above another structure of this formula, one from the Materials Project in space group P-1.", "The electrons with a U may settle in several states, and this is the lowest that a search found in this cell."]}, "run_times": {"this_property": ["Our DFT code, r²SCAN+U single point with density of states (20 atoms, 75 k-points, 726-point k-mesh for the density of states, spin-polarised): 27 s on 16 vCPUs (AMD EPYC)."]}}